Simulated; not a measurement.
{"formula": "BaGaF6", "space_group": "R-3m", "property": "optical response and colour of a metal", "method": {"name": "r²SCAN", "program": "dft", "known_error": "In our tests on 21 metals, its reflectance near 633 nm missed the measured one by 4 percentage points in the median, but by 19 to 28 in copper, TiN and AuAl₂, and in an earlier test by 38 in VN."}, "notes": ["The spectrum is that of independent particles, without local fields or spin–orbit coupling. The free electrons' damping isn't calculated, but taken as 0.1 eV. The transitions between bands are smeared by 0.1 eV, and their lifetimes, which would smooth peaks and dips, are left out.", "A reflectance is a flat surface's at normal incidence, and the colour is that of its mirror reflection in daylight. They and ε are means over polarisations. The film is free-standing and has that mean ε, and the sunlight is AM1.5G. The sphere is far smaller than the wavelength, and a value for a range is a mean over photon energy.", "These are the figures of the magnetic order that is given, and can change much with that order. The plasma energy and colour can be far off if the moments are false.", "The lowest plasmon is taken as the first energy at which ε₁ rises through zero with an ε₂ under 2, or under 5 if that zero is sharp. The strongest peak of energy loss can lie far higher.", "The remaining notes are on the crystal's structure and ground state.", "r²SCAN can give a metal moments that are too large, or that the real one lacks, and can choose the wrong order."], "caution": "The crystal's structure or ground state is in some doubt; see the notes after the results.", "values": {"unscreened_plasma_energy_of_free_electrons_eV": 0.81, "least_unscreened_plasma_energy_over_polarisations_eV": 0.33, "polarisation_of_plasmon_and_onset": "across c", "lowest_plasmon_eV": 1.65, "interband_onset_eV": null, "width_of_clear_window_above_plasmon_eV": 7.7, "reflectance_percent": {"450 nm": 2, "550 nm": 1, "633 nm": 1, "650 nm": 2}, "permittivity_at_633_nm": {"ε1": 1.2, "ε2": 0.04}, "interband_ε2": {"0.5 eV": 6.0, "0.75 eV": 3.3, "1 eV": 2.2, "1.25 eV": 0.81, "1.5 eV": 0.24, "2 eV": 0.03, "3 eV": 0.17, "5 eV": 0.0}, "colour_CIELAB": {"L*": 13, "a*": 1, "b*": -7, "C*": 7}, "sunlight_absorbed_by_an_opaque_piece_percent": 81, "daylight_through_a_10_nm_film_percent": 99, "width_of_hyperbolic_range_eV": 0.56, "absorption_of_a_small_sphere_in_water_um2_per_um3": {"400 to 700 nm": 1.3, "700 to 1350 nm": 14}, "mean_interband_ε2_from_800_to_2500_nm": 2.2}, "structure": {"cell": {"a": 7.328, "c": 7.281}, "sites": [["Ba", "3a", 0, 0, 0], ["Ga", "3b", 0, 0, 0.5], ["F", "18h", 0.1175, 0.8825, 0.6585]], "relaxed_in": "r²SCAN", "starting_structure": "a calculated one from the Alexandria database"}, "ground_state": {"method": "r²SCAN", "program": "dft", "energy_above_hull_meV_per_atom": 96, "magnetic_order": "ferromagnetic", "kind_of_order_is_decided_in_this_method": false}, "notes_on_the_results": {"notes": ["The free electrons' plasma energy is 0.81 eV (1.0 across c and 0.3 along c). The plasmon is given for light polarised across c, where the crystal conducts best. With the transitions between bands, the lowest plasmon lies at 1.65 eV, where that polarisation's ε₁ rises through zero and ε₂, with the free electrons' part, is 0.14. By axis, the lowest plasmons are: 1.65 eV across c and none under 8 eV along c.", "Up to 8 eV, the mean ε₂ of the transitions between bands has a local peak of 0.29 at 2.8 eV. For light polarised across c, the ε₂ of the transitions between bands is already over 1 at 0.3 eV, the lowest energy that is looked at, so no onset is given. But it falls under 1 higher up. Counting only energies below 5 eV, it stays there longest from 1.33 eV, and that stretch ends at 9.35 eV. It stays under 1 from the plasmon up to 9.35 eV, which is a clear window of 7.70 eV.", "At 633 nm, depending on the polarisation, it reflects 0% across c and 4% along c, a contrast of 3 points by the unrounded values.", "Between 0.5 and 5 eV, a small sphere of it in water absorbs with its most prominent peak at 1.12 eV, where its cross-section for each volume is 33 μm² per μm³ and ε is −2.5 + 1.9i for the polarisation that absorbs most. The sphere's plasmon needs ε₁ near −3.5 and a small ε₂.", "From 1.04 eV to 1.60 eV the crystal is hyperbolic: ε₁ is negative for one polarisation and positive for another, and in both larger in size than ε₂. The loss matters least at 1.48 eV, where ε is −0.72 + 0.43i across c and 2.0 + 0.02i along c. Its lower end is set by the negative ε₁, and just beyond it ε is −2.9 + 3.0i across c. Its upper end is set by the negative ε₁, and just beyond it ε is −0.15 + 0.18i across c.", "The remaining notes are on the crystal's structure and ground state.", "The magnetic order is undecided, since the lowest states are too close to rank with confidence.", "The crystal's carriers and moments are those of holes in its anions' p bands. A functional without exact exchange spreads such holes too far, and so can a hybrid on the same symmetric structure. A real crystal would probably trap them, on single anions or in bonds between two, and not be a magnetic metal."]}, "run_times": {"this_property": ["r²SCAN single point with independent-particle optics (8 atoms, 10×10×10 k-mesh, 41 empty bands, k·p interpolation between the k-points, spin-polarised): 5.8 min on 16 vCPUs (AMD EPYC)."]}}